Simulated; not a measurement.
{"formula": "V3Ni", "space_group": "Pm-3n", "property": "dilute substitutional solute", "of": {"solute": "Si"}, "method": {"name": "r²SCAN supercell, relaxed in a fixed cell and corrected for its strain", "program": "dft", "known_error": "In pure non-magnetic metals, plain r²SCAN missed 22 measured heats of solution by 0.13 eV on average and up to 0.5, 32 changes of volume by 0.6 Å³ and up to 3.8, with transition metals' the worst, and 18 bindings with a vacancy by 0.07 eV and up to 0.2, and all three heats at saturation were 0.3 to 0.7 eV too high; no compound was checked; no magnet was checked in this functional."}, "notes": ["One atom of Si took the place of one of Ni or V in an antiferromagnetic supercell of 64 atoms that repeats every 9.3 Å, and the atoms were relaxed in the fixed cell. Each of three unlike sites was calculated."], "caution": "The crystal's structure or ground state is in some doubt; see the notes after the results.", "values": {"replaces": "Ni", "heat_of_solution_from_its_element_eV": -2.05, "chemical_potential_of_the_replaced_atom_for_that_heat_from_its_element_eV": -0.68, "heat_of_solution_at_saturation_eV": -0.01, "change_of_volume_Å3_per_solute_atom": 0.3}, "structure": {"cell": {"a": 4.641}, "sites": [["V", "6c", 0.25, 0, 0.5], ["Ni", "2a", 0, 0, 0]], "relaxed_in": "r²SCAN", "starting_structure": "a calculated one from the Materials Project"}, "ground_state": {"method": "r²SCAN", "program": "dft", "energy_above_hull_meV_per_atom": 0, "magnetic_order": "antiferromagnetic"}, "notes_on_the_results": {"notes": ["Its heat of solution on Ni is −2.05 eV, counted from Si (space group Fd-3m), so dissolving it gives off heat. That is for the growth of the host that favours the solute most, with a chemical potential, counted from the element at 0 K, of −0.68 eV for Ni, in equilibrium with elemental V. The heat would be −1.02 eV on V and −1.02 eV on V, in the growth that favours each. So those differences needn't be site preferences. The Si prefers the site of Ni to that of V by 1.16 eV where the host is grown poorest in Ni, and the site of Ni to that of V by 0.63 eV where it is poorest in V. At saturation the heat on Ni is −0.01 eV, with chemical potentials, counted from the elements at 0 K, of −1.64 eV for Si and −0.28 eV for Ni, in equilibrium with solid V₃Si from the Materials Project. With little or no cost even then, it may dissolve far beyond the dilute limit, or form a compound that isn't listed.", "With the Si on Ni, relaxing moves the nearest atoms: 12 V by 0.02 Å inwards. The Si stays on the site, and as nearest neighbours has 12 V at 2.58 Å. By the cell's stress and the host's bulk modulus, each atom of Si would swell the crystal by 0.3 Å³, or 2% of a mean atom's volume. The Si has next to no moment.", "On V the Si would change the volume by −2.1 Å³, and has 10 V at 2.42 to 2.82 Å and 4 Ni at 2.58 Å. On V it would change the volume by −2.0 Å³, and has 10 V at 2.42 to 2.82 Å and 4 Ni at 2.58 Å.", "No site between the atoms was calculated. Each cell was relaxed again after the Si had been pushed 0.3 Å off its place, so that no symmetry could hold it. That gained no more than 0.02 eV. A lower form may still have been missed. Zero-point motion and the entropy of vibrations are left out.", "The remaining notes are on the crystal's structure and ground state.", "DFT often gives a metal weak moments that the real one lacks, so this one's may not be real."]}, "run_times": {"this_property": ["Choice of a supercell: 3 s on 16 vCPUs (AMD EPYC).", "r²SCAN single point, 6 runs (spin-polarised): from 28 s (8 atoms, 2,048 k-points) to 18 min (64 atoms, 256 k-points) on 16 vCPUs (AMD EPYC), summing to 52 min.", "r²SCAN relaxation in a fixed cell, 9 runs (64 atoms, 3×3×3 k-mesh, spin-polarised): from 3.0 min (4 steps) to 7.7 min (5 steps) on 16 vCPUs (AMD EPYC), summing to 45 min.", "Together these used 26 vCPU-hours.", "Its runs, timed or not, include those on the perfect crystal, but not any shared ones behind its elements' energies and its competing phases."]}}